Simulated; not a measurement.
{"series": "Core levels after adsorption of HexSH on metals with adsorbed O", "what_changes": "the metal, with its usual cover of O", "about": "These values are gathered from the members' own records, and the series may have further members that aren't given here. A pair of members is compared in the methods that have both. The methods disagree on it if two put it in opposite orders, each by more than any stated margin, and it's otherwise too close to tell if one is within that margin. Signs are counted likewise. A percentage is null where the mean size is within the margin. Agreement between methods doesn't show that they're right.", "quantities": [{"quantity": "S 2p3/2 binding energy from the Fermi level, in eV", "methods_and_checks": ["Plane-wave PAW DFT in VASP 6.6.1, as the difference of total energies with and without a core hole, corrected on a surface for the hole's periodic images. Each functional takes the same structure, which r²SCAN+rVV10 in our DFT code relaxed, mostly from a learned potential's proposal. Each element's binding energies are tied to one measured line, so the functionals' agreement on their size shows little, and it's their changes between members that test them. The runs have a frozen core, and on our test molecules r²SCAN's 2p shifts of Al, Si, P and S were on average 6 to 7% larger than all-electron PySCF's, by up to 0.6 eV, and some metals' were off by as large a share or more. A small shift whose initial- and final-state parts nearly cancel can be off by a larger one. A member with unlike atoms of an element gives the sort that its note names. Unless the quantity names an element, that atom can be of another element from one member to the next, as the one that binds comes first. Outside metals each face has its own zero, its vacuum level, so a change of binding energy between faces includes that of their potentials, and spectra wouldn't show it as it stands. Members can differ in their site and coverage, and their own records have the known errors."], "members": [{"member": "Mo(110), with half a layer of O in threefold hollows (2×1)", "note": "2p3/2 of S in HexSH, bonded to H and C, and to 2 Mo of the surface; its sort is unchecked against measurements", "r²SCAN": 163.9, "RPBE": 163.89, "PBEsol": 163.9}, {"member": "Ru(0001), with a quarter layer of O in hcp hollows (2×2)", "note": "2p3/2 of S in HexSH, bonded to H and C, and to Ru of the surface; its sort is unchecked against measurements", "r²SCAN": 163.34, "RPBE": 163.36, "PBEsol": 163.32}], "agreement": {"margin": 0.1, "all methods": {"on_each_member's_sign": {"agree": 2, "disagree": 0}, "on_each_pair's_order": {"agree": 1, "disagree": 0}}, "RPBE against r²SCAN": {"on_each_member's_sign": {"agree": 2, "disagree": 0}, "on_each_pair's_order": {"agree": 1, "disagree": 0}, "mean_difference": 0.005, "mean_absolute_difference_as_percent_of_the_mean_size": 0.0, "mean_absolute_difference_in_changes_between_members_as_percent_of_their_mean_size": 5.4}, "PBEsol against r²SCAN": {"on_each_member's_sign": {"agree": 2, "disagree": 0}, "on_each_pair's_order": {"agree": 1, "disagree": 0}, "mean_difference": -0.01, "mean_absolute_difference_as_percent_of_the_mean_size": 0.0, "mean_absolute_difference_in_changes_between_members_as_percent_of_their_mean_size": 3.6}}}, {"quantity": "C 1s binding energy from the Fermi level, in eV", "methods_and_checks": ["Plane-wave PAW DFT in VASP 6.6.1, as the difference of total energies with and without a core hole, corrected on a surface for the hole's periodic images. Each functional takes the same structure, which r²SCAN+rVV10 in our DFT code relaxed, mostly from a learned potential's proposal. Each element's binding energies are tied to one measured line, so the functionals' agreement on their size shows little, and it's their changes between members that test them. The runs have a frozen core, and on our test molecules r²SCAN's 2p shifts of Al, Si, P and S were on average 6 to 7% larger than all-electron PySCF's, by up to 0.6 eV, and some metals' were off by as large a share or more. A small shift whose initial- and final-state parts nearly cancel can be off by a larger one. A member with unlike atoms of an element gives the sort that its note names. Unless the quantity names an element, that atom can be of another element from one member to the next, as the one that binds comes first. Outside metals each face has its own zero, its vacuum level, so a change of binding energy between faces includes that of their potentials, and spectra wouldn't show it as it stands. Members can differ in their site and coverage, and their own records have the known errors."], "members": [{"member": "Mo(110), with half a layer of O in threefold hollows (2×1)", "note": "1s of C in HexSH, bonded to 2 H, C and S; its sort is unchecked against measurements", "r²SCAN": 285.15, "RPBE": 285.14, "PBEsol": 285.15}, {"member": "Ru(0001), with a quarter layer of O in hcp hollows (2×2)", "note": "1s of C in HexSH, bonded to 2 H, C and S; its sort is unchecked against measurements", "r²SCAN": 284.87, "RPBE": 284.87, "PBEsol": 284.85}], "agreement": {"margin": 0.1, "all methods": {"on_each_member's_sign": {"agree": 2, "disagree": 0}, "on_each_pair's_order": {"agree": 1, "disagree": 0}}, "RPBE against r²SCAN": {"on_each_member's_sign": {"agree": 2, "disagree": 0}, "on_each_pair's_order": {"agree": 1, "disagree": 0}, "mean_difference": -0.005, "mean_absolute_difference_as_percent_of_the_mean_size": 0.0, "mean_absolute_difference_in_changes_between_members_as_percent_of_their_mean_size": 3.6}, "PBEsol against r²SCAN": {"on_each_member's_sign": {"agree": 2, "disagree": 0}, "on_each_pair's_order": {"agree": 1, "disagree": 0}, "mean_difference": -0.01, "mean_absolute_difference_as_percent_of_the_mean_size": 0.0, "mean_absolute_difference_in_changes_between_members_as_percent_of_their_mean_size": 7.1}}}, {"quantity": "shift from the substrate's own line, of a surface atom that the species has changed, in eV", "methods_and_checks": ["Plane-wave PAW DFT in VASP 6.6.1, as the difference of total energies with and without a core hole, corrected on a surface for the hole's periodic images. Each functional takes the same structure, which r²SCAN+rVV10 in our DFT code relaxed, mostly from a learned potential's proposal. Each element's binding energies are tied to one measured line, so the functionals' agreement on their size shows little, and it's their changes between members that test them. The runs have a frozen core, and on our test molecules r²SCAN's 2p shifts of Al, Si, P and S were on average 6 to 7% larger than all-electron PySCF's, by up to 0.6 eV, and some metals' were off by as large a share or more. A small shift whose initial- and final-state parts nearly cancel can be off by a larger one. A member with unlike atoms of an element gives the sort that its note names. Unless the quantity names an element, that atom can be of another element from one member to the next, as the one that binds comes first. Outside metals each face has its own zero, its vacuum level, so a change of binding energy between faces includes that of their potentials, and spectra wouldn't show it as it stands. Members can differ in their site and coverage, and their own records have the known errors."], "members": [{"member": "Mo(110), with half a layer of O in threefold hollows (2×1)", "note": "3d5/2 of surface Mo bonded to O and 10 Mo, and to S of the species; its sort is unchecked against measurements", "r²SCAN": 0.22, "RPBE": 0.18, "PBEsol": 0.17}, {"member": "Ru(0001), with a quarter layer of O in hcp hollows (2×2)", "note": "3d5/2 of surface Ru bonded to 9 Ru, and to S of the species; its sort is unchecked against measurements", "r²SCAN": -0.34, "RPBE": -0.31, "PBEsol": -0.29}], "agreement": {"margin": 0.1, "all methods": {"on_each_member's_sign": {"agree": 2, "disagree": 0}, "on_each_pair's_order": {"agree": 1, "disagree": 0}}, "RPBE against r²SCAN": {"on_each_member's_sign": {"agree": 2, "disagree": 0}, "on_each_pair's_order": {"agree": 1, "disagree": 0}, "mean_difference": -0.005, "mean_absolute_difference_as_percent_of_the_mean_size": 12.5, "mean_absolute_difference_in_changes_between_members_as_percent_of_their_mean_size": 12.5}, "PBEsol against r²SCAN": {"on_each_member's_sign": {"agree": 2, "disagree": 0}, "on_each_pair's_order": {"agree": 1, "disagree": 0}, "mean_difference": 0.0, "mean_absolute_difference_as_percent_of_the_mean_size": 17.9, "mean_absolute_difference_in_changes_between_members_as_percent_of_their_mean_size": 17.9}}}]}